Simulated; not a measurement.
{"formula": "NaAg2TcCl8", "space_group": "P2/m", "property": "magnetic ground state among collinear orders", "method": {"name": "r²SCAN+rVV10", "program": "dft", "known_error": "On oxides and halides that come out as metals without a U in our tests, it told rightly whether a magnet has a net moment or is an antiferromagnet in 25 of 44, and gave moments to 32 of 38 that have no magnetic order. Its competing phases and elements may have used any of our builds. Put on one zero, their energies agreed within 0.13 meV per atom in nine of ten, but about one magnetic run in fifty ended in another state."}, "notes": ["The moments are spins alone, and a site's is that within a sphere whose radius is about 0.4 of its atom's shortest bond. That holds only a third to three quarters of a 4d or 5d ion's spin.", "A label such as Cl1 counts that element's sites, in the structure's order.", "Without a U, r²SCAN+rVV10 can turn an insulating oxide or halide with moments into a metal.", "r²SCAN+rVV10 can give a metal moments that are too large, or that the real one lacks, and can choose the wrong order."], "caution": "Some of these results are doubtful; see the notes after them.", "structure": {"cell": {"a": 6.152, "b": 7.607, "c": 6.642, "beta": 114.67}, "sites": [["Na", "1a", 0, 0, 0], ["Ag", "2k", 0, 0.228, 0.5], ["Tc", "1b", 0, 0.5, 0], ["Cl", "2m", 0.2654, 0, 0.7569], ["Cl", "2n", 0.2106, 0.5, 0.7697], ["Cl", "4o", 0.2606, 0.2841, 0.2286]], "relaxed_in": "r²SCAN+rVV10", "starting_structure": "a calculated one from the Alexandria database"}, "values": {"magnetic_order": "antiferromagnetic", "kind_of_order_is_decided_in_this_method": true, "net_moment_μB_per_formula_unit": 0.0, "site_moments_μB": {"Ag": [0.16, -0.16], "Tc": [1.99, -1.99], "Cl1": [0.12, -0.12], "Cl2": [0.03, -0.03], "Cl3": [0.06, -0.06]}, "list_of_orders": [{"order": "parallel spins", "energy_meV_per_magnetic_atom": 0}, {"order": "the ground state's order (spins opposed in all of the Tc–Tc pairs at 6.12 Å, none at 6.65 Å and none at 7.64 Å)", "energy_meV_per_magnetic_atom": 3.5}, {"order": "spins opposed in all of the Tc–Tc pairs at 6.12 Å, none at 6.65 Å and all at 7.64 Å", "energy_meV_per_magnetic_atom": 21}, {"order": "spins opposed in none of the Tc–Tc pairs at 6.12 Å, all at 6.65 Å and none at 7.64 Å", "energy_meV_per_magnetic_atom": 26}]}, "ground_state": {"method": "r²SCAN+rVV10", "program": "dft", "energy_above_hull_meV_per_atom": 29}, "notes_on_the_results": {"notes": ["By their coarse meshes of k-points, the list's energies can be several meV off.", "Spins are opposed in all of the Tc–Tc pairs at 6.15 Å and in none at 6.64 Å. The spins form alternating (100) layers, 5.6 Å apart. With its spins parallel, the net moment is 2.00 μB per formula unit, which counts the spin outside the spheres too.", "This is the lowest state found from 24 collinear starts. The list's distances and energies, per Tc, are from rougher runs with fewer k-points, on the structure relaxed from parallel spins. With the two compared states relaxed and with the full k-points, this state lies 6.0 meV per Tc below parallel spins. The list leaves out further states, from +26 up.", "The ground state's Fermi level lies about 0.2 eV below a gap of about 0.9 eV, with 2 holes between them for every 24 atoms."]}}